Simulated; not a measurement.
{"formula": "Na2CePuSe4", "space_group": "P2/m", "property": "orbital make-up of the electronic states", "method": {"name": "r²SCAN+rVV10, with Löwdin's projections of the states", "program": "our DFT code", "known_error": "In our tests on 61 crystals, our DFT code and VASP agreed within 0.05 eV on a centre and 1 point on a share nine times in ten, but another choice of orbitals often changes a share by 10 to 60% of itself, and typically moves a centre by 0.1 eV, or by 0.3 for an early metal's d and 0.7 for a metal's p."}, "notes": ["Our DFT code projects the states on free atoms' orbitals, made orthogonal by Löwdin's method, and our own script averages over energy, so counts and shares are approximate.", "A shell's centre is the mean energy of the middle 80% of its filled states, over all its element's atoms, and its marks are the means around their 10% and 90% points. Its count includes its share of the bonds, so a formally empty shell has one too.", "In reality the 5f states of Pu are much changed by spin–orbit coupling and by correlation, which are left out, so their figures are only a rough guide.", "The shares of the highest filled and the lowest empty state are means over any states that are degenerate with them. Those within 0.3 eV can differ, since a flatter band nearby can outweigh that state.", "The rest of the states lies in shells that aren't named, such as most elements' outer s, or in no orbital, as between the atoms. Most metals' empty p shells aren't projected on, so their neighbours' counts and shares take in part of that weight.", "The d shells of Ce and Pu are wide enough to take in part of the neighbours' states, so their weight in the filled states can be too high.", "These states are calculated without spin–orbit coupling, which would split Ce 4f and Se 4p.", "The remaining notes are on the crystal's structure and ground state.", "r²SCAN leaves the 4f electron of trivalent Ce at the Fermi level, which can make an insulator a metal. A partly filled 4f shell has several states in r²SCAN, and a calculation can end in one that is up to 0.1 eV per atom above the lowest.", "A partly filled 5f shell has several states in r²SCAN, and a calculation can end in one that is up to 0.1 eV per atom above the lowest, with another gap and another ranking of the magnetic orders.", "r²SCAN puts the filled 5f levels of plutonium too high and the empty ones too low, so the real gap may be much wider than r²SCAN's.", "r²SCAN+rVV10 can choose the wrong magnetic order, or give one to a crystal that really has none."], "caution": "The crystal's structure or ground state is in some doubt; see the notes after the results.", "values": {"filled_shells": {"Ce 5d": {"electrons_per_atom": 1.8, "centre_eV": null, "lower_mark_eV": null, "upper_mark_eV": -2.3}, "Ce 4f": {"electrons_per_atom": 1.2, "centre_eV": -0.26, "lower_mark_eV": -2.2, "upper_mark_eV": 0.0}, "Pu 6d": {"electrons_per_atom": 2.0, "centre_eV": null, "lower_mark_eV": null, "upper_mark_eV": -2.5}, "Pu 5f": {"electrons_per_atom": 5.3, "centre_eV": -1.14, "lower_mark_eV": -2.4, "upper_mark_eV": -0.6}, "Se 4p": {"electrons_per_atom": 4.7, "centre_eV": -2.86, "lower_mark_eV": -3.9, "upper_mark_eV": -2.0}}, "shares_within_0.3_eV_of_the_valence_band_top_percent": {"Ce 4f": 97, "Pu 5f": 2}, "shares_within_0.3_eV_of_the_conduction_band_bottom_percent": {"Pu 5f": 86, "Se 4p": 5, "Ce 4f": 4, "Pu 6d": 2, "Ce 5d": 2, "the rest": 2}, "shares_of_the_highest_filled_state_percent": {"Ce 4f": 100}, "shares_of_the_lowest_empty_state_percent": {"Pu 5f": 93, "Ce 5d": 5, "Se 4p": 1, "the rest": 1}, "other_spins_edge_below_the_valence_band_top_eV": 1.64, "other_spins_edge_above_the_conduction_band_bottom_eV": 0.91, "top_and_bottom_have_opposite_spins": false}, "structure": {"cell": {"a": 7.402, "b": 4.256, "c": 7.255, "beta": 109.8}, "sites": [["Na", "1a", 0, 0, 0], ["Na", "1e", 0.5, 0.5, 0], ["Ce", "1f", 0, 0.5, 0.5], ["Pu", "1g", 0.5, 0, 0.5], ["Se", "2m", 0.2496, 0, 0.7399], ["Se", "2n", 0.2578, 0.5, 0.2631]], "relaxed_in": "r²SCAN+rVV10", "starting_structure": "a calculated one from the Alexandria database"}, "ground_state": {"method": "r²SCAN+rVV10", "program": "our DFT code", "energy_above_hull_meV_per_atom": null, "magnetic_order": "ferromagnetic", "kind_of_order_is_decided_in_this_method": false}, "notes_on_the_results": {"notes": ["Part of Ce 5d lies far down, among the s bands, which pull its lower mark down to −11.4 eV, and can pull its centre too, which comes out at −3.87 eV, so neither is given as a value.", "Part of Pu 6d lies far down, among the s bands, which pull its lower mark down to −12.9 eV, and can pull its centre too, which comes out at −4.71 eV, so neither is given as a value.", "Energies are from the valence-band top, and states are counted down to −12 eV, or −17 for Ce 5d, Pu 6d and Se 4p. A shell may have gaps between its marks, so its centre is a mean and needn't be a level. Weight in a distant band can pull a mark far out, and the centre too.", "The remaining notes are on the crystal's structure and ground state.", "The ground state's moments on plutonium are the spins alone, without the orbital moments that spin–orbit coupling brings. The real moments on plutonium, and their order, may be quite different, or they may vanish.", "The magnetic order is undecided, since the lowest states are too close to rank with confidence.", "The f electrons can settle in several states here, and a plain start needn't reach the lowest. So after a first relaxation and search of the magnetic orders, our DFT code searched for it, on coarse settings and with no symmetry imposed. The r²SCAN+rVV10 structure and order were then found again, starting from that search's orbitals. A lower state may still exist, as in a larger cell. The crystal isn't compared with competing phases, since their orbitals weren't searched in that way. The ground state wasn't run with spin–orbit coupling."]}, "run_times": {"this_property": ["Our DFT code, r²SCAN+rVV10 single point with density of states (8 atoms, 175 k-points, 832-point k-mesh for the density of states, spin-polarised): 7.4 min on 4 vCPUs (Intel Xeon)."]}}